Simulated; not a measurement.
{"formula": "GaAs", "space_group": "F-43m", "property": "a dopant's or impurity's charge states, levels and formation energy", "of": {"defect": "Sb on As's site"}, "series": ["Guests on As's site in GaAs (F-43m)", "Sb on As's site in different crystals"], "results": {"r²SCAN": {"method": {"name": "r²SCAN supercell at one k-point, searched from several starting structures in PBEsol, corrected for its size, and set against HSE06's band edges, with the energies of the states that are stable or nearly so from a larger supercell of 128 atoms at four k-points", "program": "VASP 6.6.1 for the supercells and the alignment of the band edges, and our DFT code for the host's permittivities, gap in HSE06 and competing phases, with our own scripts for the search, the relaxations and the size correction", "known_error": "As it's run here, against 16 measured levels of s and p elements on a site (12 in Si or Ge), this method was 0.09 eV off on average, or 7% of the gap (34% at worst), where guessing mid-gap is 31% off. That passed our mark. It gave no value for 2 more. The tests of the method as it's run here weren't blind: the calculation, and our rules for which values count, were refined after results on those cases had been seen, though nothing was fitted to them. Formation energies were checked only for 8 interstitial 3d metals in Si, and were 0.43 eV (16%) from measured ones on average, and mostly too low.", "formation_energies": "They are VASP's, all lowered by 0.01 eV, which is our DFT code's difference from it on single points at a charge of 0, each with its own elements. That is because VASP's PAW files here are lighter."}, "values": {"host_band_gap_in_HSE06_eV": 1.36, "stable_charges": [0], "transition_levels": [], "formation_energy_with_fermi_level_at_valence_band_top_eV": {"0": 0.25}, "formation_energy_with_fermi_level_in_mid_gap_eV": 0.25, "growth_for_these_energies": {"favours_the_defect": "most", "chemical_potentials_from_elements_at_0_K_eV": {"Sb": 0.0, "As": -0.43}, "in_equilibrium_with": ["solid GaSb from the Materials Project"]}}, "bader_charges": {"method": "Bader's partition of r²SCAN's density in our DFT code, on VASP's structures and spins, in units of e. They are usually much smaller than formal charges.", "by_the_cell's_charge": {"0": {"guest": -0.42, "atom_that_it_replaces": -0.77, "nearest_neighbours": [{"element": "Ga", "count": 4, "mean_charge": 0.67, "in_the_perfect_crystal": 0.77}]}}}, "second_code": {"method": "Our DFT code repeated the stable states in r²SCAN as single points on VASP's structures and spins, with its own PAW files and its own energies of the elements. It then searched each for a lower electronic state, with the spin free and the atoms held. The structures, the band edges, any change in a larger supercell and any hydrogen-like estimate are taken from the first calculation, so those aren't checked.", "formation_energy_from_the_elements_in_mid_gap": {"VASP_eV": 0.69, "dft_eV": 0.68, "difference_as_percent": -0.9}, "search_by_charge": {"0": "It found no state more than 0.05 eV lower."}}}, "HSE06": {"method": {"name": "HSE06 supercell at one k-point, with the atoms relaxed from where r²SCAN left them after a search in PBEsol, and corrected for its size, with r²SCAN's changes of energy in a larger supercell of 128 atoms at four k-points", "program": "Our DFT code, after the semilocal runs in VASP 6.6.1, with our own scripts for the search, the relaxations and the size correction", "known_error": "As it's run here, against 18 measured levels of s and p elements on a site (13 in Si or Ge), this method was 0.08 eV off on average, or 9% of the gap (36% at worst), and mostly too high, where guessing mid-gap is 32% off. That passed our mark. The tests of the method as it's run here weren't blind: the calculation, and our rules for which values count, were refined after results on those cases had been seen, though nothing was fitted to them."}, "values": {"host_band_gap_eV": 1.36, "stable_charges": [0], "transition_levels": []}}, "DD-RSH-CAM": {"method": {"name": "DD-RSH-CAM supercell at one k-point, with the atoms relaxed from where r²SCAN left them after a search in PBEsol, and corrected for its size, with r²SCAN's changes of energy in a larger supercell of 128 atoms at four k-points", "program": "Our DFT code, after the semilocal runs in VASP 6.6.1, with our own scripts for the search, the relaxations and the size correction", "known_error": "As it's run here, against 16 measured levels of s and p elements on a site (13 in Si or Ge), this method was 0.10 eV off on average, or 10% of the gap (42% at worst), and mostly too high, where guessing mid-gap is 31% off. That passed our mark. It gave no value for 2 more. The tests of the method as it's run here weren't blind: the calculation, and our rules for which values count, were refined after results on those cases had been seen, though nothing was fitted to them."}, "values": {"host_band_gap_eV": 1.57, "stable_charges": [0], "transition_levels": []}}}, "agreement": "The functionals r²SCAN, HSE06 and DD-RSH-CAM agree that this defect stays neutral, with no donor or acceptor level. These results aren't independent: the hybrids start from r²SCAN's structures and spins, or from each other's, and try no other charge, and r²SCAN takes HSE06's band edges.", "formation_energy_from_the_elements_in_mid_gap": {"about": "The guest comes from its element at 0 K, and any atom that it replaces returns to its own, so no compound limits their chemical potentials. The Fermi level is in the middle of HSE06's gap, and each method has its own lowest charge there. The elements have r²SCAN's structures and magnetic orders in each method, but for weak moments and moves worth under 0.05 eV, and any change that r²SCAN found in a larger supercell is added in each. Unless it's noted otherwise, the r²SCAN and rev-vdW-DF2 values are VASP's, shifted by our DFT code's difference from it on single points in r²SCAN. The HSE06 value comes from the same code and supercells as its levels, with no dispersion forces. The rev-vdW-DF2 value comes from single points in VASP on r²SCAN's structures and spins, at each charge within 0.5 eV of the lowest in r²SCAN. HSE06's and rev-vdW-DF2's formation energies haven't been checked against measurements.", "r²SCAN": {"program": "VASP, shifted towards our DFT code", "charge": 0, "energy_eV": 0.68}, "HSE06": {"program": "our DFT code", "charge": 0, "energy_eV": 0.68, "by_charge_with_fermi_level_at_valence_band_top_eV": {"0": 0.68}}, "rev-vdW-DF2": {"program": "VASP, shifted towards our DFT code", "charge": 0, "energy_eV": 0.77}, "agreement": {"on_the_sign": "they agree", "spread_eV": 0.09, "spread_as_percent_of_the_mean_size": 13}}, "explaining_quantities": {"about": "These are for the first supercell, and the charges that came out stable, except those whose energy is only an estimate. Each functional relaxes from the last one's structure, and stops once it's predicted to gain under 8 meV more (16 in r²SCAN, after its first step), so distances may be a few hundredths of an Å off its own minimum, or still the last one's. One k-point can split bonds that should be equal, by as much as 6% for a soft centre in a narrow gap, and so a splitting of that size doesn't show a real distortion. A guest's move off its site may be false too. Orbitals are Kohn–Sham ones at the supercell's one k-point, which misses the band edges, and count from that functional's own valence-band top with no correction for the cell's charge, so they aren't transition levels. The nearest atoms needn't all be bonded.", "host_band_edges_on_r²SCAN's_structure_with_the_mean_potentials_aligned": {"r²SCAN": {"valence_band_top_eV": 0.0, "conduction_band_bottom_eV": 0.93}, "HSE06": {"valence_band_top_eV": -0.17, "conduction_band_bottom_eV": 1.19}}, "host_static_permittivity_in_r²SCAN_principal_values": [13.6, 13.6, 13.6], "r²SCAN": {"moments_and_shares": "within VASP's atomic spheres", "nearest_atoms_of_the_replaced_atom_Å": {"Ga": [2.45, 2.45, 2.45, 2.45]}, "by_charge": {"0": {"no_atom_moved_in_this_functional": true, "nearest_atoms_Å": {"Ga": [2.57, 2.57, 2.57, 2.58]}, "guest_off_its_site_Å": 0.01, "largest_move_of_a_host_atom_Å": 0.12, "the_cell's_moment_μB": 0, "highest_filled_orbital": {"eV": -0.07, "percent_on_the_guest": 5}, "lowest_empty_orbital": {"eV": 1.86, "percent_on_the_guest": 1}}}}, "HSE06": {"moments_and_shares": "Hirshfeld's and Voronoi's, in our DFT code", "nearest_atoms_of_the_replaced_atom_Å": {"Ga": [2.45, 2.45, 2.45, 2.45]}, "by_charge": {"0": {"no_atom_moved_in_this_functional": true, "nearest_atoms_Å": {"Ga": [2.57, 2.57, 2.57, 2.58]}, "guest_off_its_site_Å": 0.01, "largest_move_of_a_host_atom_Å": 0.12, "the_cell's_moment_μB": 0, "highest_filled_orbital": {"eV": -0.14, "percent_on_the_guest": 5}, "lowest_empty_orbital": {"eV": 2.32, "percent_on_the_guest": 1}}}}, "DD-RSH-CAM": {"moments_and_shares": "Hirshfeld's and Voronoi's, in our DFT code", "nearest_atoms_of_the_replaced_atom_Å": {"Ga": [2.45, 2.45, 2.45, 2.45]}, "by_charge": {"0": {"no_atom_moved_in_this_functional": true, "nearest_atoms_Å": {"Ga": [2.57, 2.57, 2.57, 2.58]}, "guest_off_its_site_Å": 0.01, "largest_move_of_a_host_atom_Å": 0.12, "the_cell's_moment_μB": 0, "highest_filled_orbital": {"eV": -0.12, "percent_on_the_guest": 6}, "lowest_empty_orbital": {"eV": 2.39, "percent_on_the_guest": 1}}}}}, "structure": {"host": {"relaxed_in": "r²SCAN", "relaxed_by": "our DFT code", "cell": {"a": 5.668}, "sites": [["Ga", "4a", 0, 0, 0], ["As", "4c", 0.25, 0.25, 0.25]], "starting_structure": "a measured one from the Crystallography Open Database"}, "defect_in_r²SCAN": {"supercell_vectors_Å": [[-8.502, 0.0, 8.502], [0.0, 8.502, 8.502], [-8.502, 8.502, 0.0]], "the_16_nearest_atoms_from_the_guest_by_charge_Å": {"0": [["Ga", 1.48, -1.49, 1.49], ["Ga", 1.48, 1.48, -1.49], ["Ga", -1.49, 1.48, 1.48], ["Ga", -1.49, -1.49, -1.48], ["As", 2.85, 2.85, 0.01], ["As", 2.85, 0.0, 2.85], ["As", -0.01, 2.85, -2.85], ["As", 0.0, 2.85, 2.85], ["As", -2.85, 2.85, -0.01], ["As", 2.85, -2.85, 0.0], ["As", 2.85, -0.01, -2.85], ["As", 0.0, -2.85, -2.85], ["As", -2.85, 0.0, -2.85], ["As", -2.85, -0.01, 2.85], ["As", -0.01, -2.85, 2.85], ["As", -2.86, -2.85, 0.0]]}}}, "notes": {"on all the methods": ["Charges from +2 to −2 were calculated, in a supercell of 54 atoms whose images lie 12.0 Å apart. There, at one mean-value k-point, away from Γ, VASP relaxed 18 defect structures with PBEsol, and then, with r²SCAN, the best at each charge that the defect held. A relaxation stops, often at its first step in the second functional, once it is predicted to gain under 4 meV more in the first or 8 meV in the second (16 after its first step), and that gain is counted. One that runs out of steps may have up to 50 meV left. The size correction (after Kumagai and Oba) uses a static permittivity of 13.6. Of the structures in PBEsol, 4 began from random distortions, at a charge of 0. Where PBEsol left other forms near the best there, the lowest few were relaxed in r²SCAN too. That stage found no clearly lower state that is counted.", "At a charge of 0, it has 4 Ga at 2.57 Å, where As had 4 Ga at 2.45 Å.", "An electron that might trap itself beside it wasn't sought.", "Only the nearest neighbours are listed, so longer bonds may be left out.", "Every value leaves out spin–orbit coupling, which in r²SCAN narrows the host's gap by 0.11 eV (11%).", "The host was relaxed with its symmetry kept. On a coarser k-mesh that both codes took, VASP's gap with the supercell's PAW files differs from our DFT code's in HSE06 by −0.016 eV (−1.2%), and in DD-RSH-CAM by −0.075 eV (−4.7%). The conduction-band bottom is set by our DFT code's gap, so depths below it from VASP's cells would change by as much against VASP's own.", "DD-RSH-CAM's share of exact exchange comes from the electronic permittivity in r²SCAN, and wasn't made self-consistent. Fitted to the screening in the random-phase approximation on r²SCAN's bands, its inverse range is 1.20 Å⁻¹.", "The search can still miss a lower structure. In 91 settled defects of a random sample, twelve further random starting structures at each charge that they held lowered the least energy at some Fermi level by over 0.1 eV in 11, in r²SCAN's first supercell. The median of those falls was 0.4 eV (17% of the gap), and the largest 1.9 eV. Counting unstable charges too, 27 of 424 states fell by over 0.1 eV. This record's values include no such further random structures.", "To scale any error here, 0.1 eV is 7.4% of this crystal's gap in HSE06. The tests and other runs of ours that the methods' notes cite mostly used earlier builds of the programs."], "on r²SCAN": ["Aligned by the mean electrostatic potential, HSE06's valence-band top lies 0.17 eV below r²SCAN's, and its conduction-band bottom 0.25 eV above r²SCAN's, whose gap is 0.93 eV with the supercell's settings. Unless it is said below, a deep level stays put while those edges move, so its depth changes by that edge's shift.", "With r²SCAN, VASP also relaxed the states that are stable or nearly so in a larger supercell, of 128 atoms whose images lie 16.0 Å apart, and corrected them likewise. That changed their energies by −0.04 eV at 0. In that cell they and the perfect crystal were last relaxed with four k-points in place of one, which by itself changed their energies by up to 0.01 eV. The results include those changes, while the structures are the first cell's. Any other charge takes the change of the nearest one that was repeated. Counting from the valence-band top, the first cell alone gave no level in the gap.", "The defect is neutral at every Fermi level, with no level in the gap.", "The chemical potentials rest on energies at 0 K in r²SCAN, by our DFT code, of the elements, the host and any competing phases, each relaxed within its symmetry and searched for lower magnetic states in small cells. Those phases were picked from lists of known and predicted crystals by earlier calculations and learned potentials' estimates, so one may have been missed. Unmeasured cells that seem to be only the host with a little of the guest weren't counted.", "The formation energy depends only on the difference between the two chemical potentials, and other pairs may give the same."], "on HSE06": ["Our DFT code then relaxed the perfect cell and one of the defect's structures in HSE06, on the same lattice. The perfect cell's atoms hardly moved. The valence-band top is the perfect cell's highest level, moved by HSE06's step from its k-point to the true top, and the gap of 1.4 eV is HSE06's by our DFT code.", "At each structure's end our DFT code searched for a lower electronic state, with the net spin free. The atoms were held in that search, so it can miss a state that is lower only once they have moved. For the states that count it found none more than 0.03 eV lower.", "With r²SCAN, VASP also relaxed the states that are stable or nearly so in a larger supercell, of 128 atoms whose images lie 16.0 Å apart, and corrected them likewise. That changed their energies by −0.04 eV at 0. In that cell they and the perfect crystal were last relaxed with four k-points in place of one, which by itself changed their energies by up to 0.01 eV. HSE06 wasn't run in that cell, and its energies at those charges are given the same changes. Any other charge takes the change of the nearest one that was repeated.", "The defect is neutral at every Fermi level, with no level found in the gap. No positive state was found to be stable in the gap. No negative state was found to be stable in the gap.", "Counting from the valence-band top, the study from r²SCAN's energies, in the same gap, has no level in the gap.", "The defect's own relaxation in HSE06 gained 0.00 eV at 0."], "on DD-RSH-CAM": ["Our DFT code then relaxed the perfect cell and one of the defect's structures in DD-RSH-CAM, on the same lattice. The perfect cell's atoms hardly moved. The valence-band top is the perfect cell's highest level, moved by DD-RSH-CAM's step from its k-point to the true top, and the gap of 1.6 eV is DD-RSH-CAM's by our DFT code. DD-RSH-CAM's share of exact exchange falls from 100% at short range to 9% at long range, which is the inverse of the crystal's electronic permittivity, and is half way between at 0.4 Å.", "At each structure's end our DFT code searched for a lower electronic state, with the net spin free. The atoms were held in that search, so it can miss a state that is lower only once they have moved. For the states that count it found none more than 0.03 eV lower.", "With r²SCAN, VASP also relaxed the states that are stable or nearly so in a larger supercell, of 128 atoms whose images lie 16.0 Å apart, and corrected them likewise. That changed their energies by −0.04 eV at 0. In that cell they and the perfect crystal were last relaxed with four k-points in place of one, which by itself changed their energies by up to 0.01 eV. DD-RSH-CAM wasn't run in that cell, and its energies at those charges are given the same changes. Any other charge takes the change of the nearest one that was repeated.", "The defect is neutral at every Fermi level, with no level found in the gap. No positive state was found to be stable in the gap. No negative state was found to be stable in the gap.", "Counting from the valence-band top, the study from r²SCAN's energies, in HSE06's gap of 1.4 eV, has no level in the gap.", "The defect's own relaxation in DD-RSH-CAM gained 0.00 eV at 0."]}, "run_times": ["HSE06 single point, with a search for lower states, in our DFT code (54 atoms): 153 s on 8 vCPUs (AMD EPYC).", "HSE06 relaxation, with a search for lower states, in our DFT code (54 atoms): 97 s on 8 vCPUs (AMD EPYC).", "HSE06 band edges of the host in our DFT code (2 atoms): 4 s on 16 vCPUs (AMD EPYC).", "HSE06 relaxation, with a search for lower states, in our DFT code (54 atoms): 12 s on one H200.", "DD-RSH-CAM single point, with a search for lower states, in our DFT code (54 atoms): 197 s on 8 vCPUs (AMD EPYC).", "DD-RSH-CAM relaxation, with a search for lower states, in our DFT code (54 atoms): 93 s on 8 vCPUs (AMD EPYC).", "DD-RSH-CAM band edges of the host in our DFT code (2 atoms): 6 s on 16 vCPUs (AMD EPYC).", "DD-RSH-CAM relaxation, with a search for lower states, in our DFT code (54 atoms): 23 s on one H200.", "HSE06 single point of a reference in our DFT code, 2 runs (2 atoms): 18 to 28 s each on 8 vCPUs (AMD EPYC).", "r²SCAN single point, with a search for lower states, in our DFT code, 2 runs (54 atoms): 32 to 42 s each on 8 vCPUs (AMD EPYC).", "r²SCAN single point of a reference in our DFT code, 2 runs (2 atoms): 5 s each on 8 vCPUs (AMD EPYC)."]}